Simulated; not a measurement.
{"material": "amorphous SiO₂/largely crystalline HfO₂ with an oxide layer of 50% Ga and 50% Sc, at 3.6×10¹⁴ cations/cm²", "family": "thinner and thicker dipole layers between amorphous silica and largely crystalline hafnia", "design": {"dopant": "Sc", "codopant": "Ga", "share": 50, "cations": 4}, "added_cations_1e14_per_cm2": {"Ga": 1.81, "Sc": 1.81}, "method": "Learned potentials made this structure. NEP89 quenched the two films, and PET-MAD relaxed them, and then, with every mass set to 25 u, melted the middle of the stack at 5000 K, held it at 3200 K for 4.5 ps, cooled it to 1400 K in 9 ps and then to 100 K, and relaxed it. r²SCAN at 500 eV (PAW, Γ point, dipole correction) then relaxed it for up to 12 steps, towards 0.12 eV/Å. Atoms tagged 0 stayed where the potentials put them, and those tagged 2 moved as one body. The undoped stacks' and crystalline oxides' values were calculated beforehand in the DFT code, with the same PAW files. A threshold shift is the vacuum step of a blank, which is the same stack with a layer of HfO₂, less this stack's. The blank's layer has as many cations as this one. What HSE06 adds to the blank is taken from a blank with eight. No cell was tested for whether bonds still join the silica to the hafnia.", "check_against_measurements": "At this dose the method failed its check. With La, Al and Y, mean shifts from the blank were 0.165 V off, where predicting no shift gives 0.166, though the three came out in the measured order. From the stack with no layer, which wasn't the check's zero, they were 0.05 V off. The measured values were interpolated or scaled from other doses, and the other elements and quantities are unchecked at this one. No measured shift was compared for Ga. Measured with Sc alone, in other stacks: −0.05 V for a whole film of its oxide, with fixed charge taken out (Adachi et al., ECS Transactions 11(4), 157, 2007).", "limits": "There is no silicon channel, gate metal or fixed charge, and the layer was put at the interface by hand. The potentials have no explicit long-range electrostatics. PET-MAD's energies favour large dipoles more than r²SCAN's do, so it probably exaggerates differences between layers. The slab's free faces can set its gap. The melt's height is fixed by an assumed volume for each oxide, which the added thickness mostly repeats.", "note": "This is one small glass. Its step scatters from glass to glass by 0.6 to 1.2 V, depending on the layer, so only the mean of many is a prediction. A state's shares are as the DFT code divides it among the atoms, and another division would give other shares.", "zero_of_the_shifts": "The blank only adds HfO₂ to HfO₂, which should shift nothing, yet its vacuum step lies 0.21 ± 0.05 V from that of the stack with no layer, for an unknown cause. So the zero of these shifts is unsure by about that much, and those from the blank were mostly more negative than the measured ones. This layer's mean shift is negative from the blank and positive from the stack with no layer, so the calculation doesn't show which way it moves a threshold.", "threshold_shift_of_all_cells_V": {"mean": -0.055, "standard_error": 0.077, "cells": 127, "mean_from_the_stack_with_no_layer": 0.153}, "r2SCAN": {"vacuum_step_hafnia_less_silica_eV": -1.393, "slab_gap_eV": 4.139, "highest_filled_state_shares": {"Si": 0.02, "O": 0.95, "Hf": 0.03, "Sc": 0.0, "Ga": 0.01}, "lowest_empty_state_shares": {"Si": 0.0, "O": 0.39, "Hf": 0.61, "Sc": 0.0, "Ga": 0.0}, "threshold_shift_V": -0.431, "largest_force_left_eV_per_angstrom": 0.117, "dopants": {"Ga": {"effective_coordination_number": 3.93, "oxygen_bond_angstrom": 1.834, "share_of_its_oxygens_on_Si": 0.88, "share_of_its_oxygens_on_Hf": 0.38}, "Sc": {"effective_coordination_number": 4.46, "oxygen_bond_angstrom": 2.063, "share_of_its_oxygens_on_Si": 0.6, "share_of_its_oxygens_on_Hf": 0.7}}, "Si_O_Si_bridges": 39, "oxygens_on_one_Si": 17, "O_O_bonds": 0}, "structure_from_the_learned_potentials": {"cell_angstrom": [10.5, 10.5, 28.0], "elements": "Si O Si O O O O O O Si O O Si O O O Si O O O Si O O O Si O O O O O Si O Si Si Si Si Si Si O O O O O Si Si O O O Si O O Si O Si Si O O Si O Si O O O O Si O O O O O Si O O Hf O O O O O O O O Hf Hf O Hf O O Hf O O O O O O O O O Hf Hf Hf Hf Hf Hf Hf O Hf O O O O O Hf Hf Hf Hf O O O Hf O O O Hf O O O Hf O O O O O Hf Hf O O O O Hf O Hf O O Sc O O Sc O Ga O Ga O O", "tags": "0010100110000100011111110000010100001110001101101101011001100100011011102112212211121121212121122212121112211112112122112222112222121221121212211111111111", "positions_angstrom": [[4.132, 8.754, 6.19], [2.688, 8.373, 5.488], [2.765, 9.578, 15.169], [7.721, 10.191, 6.551], [0.233, 0.078, 17.284], [3.812, 10.216, 6.797], [1.936, 1.716, 6.308], [4.471, 3.576, 10.93], [3.759, 9.227, 12.257], [5.612, 3.394, 6.901], [0.353, 2.418, 8.398], [10.269, 0.332, 6.904], [8.254, 7.881, 8.725], [9.409, 2.66, 10.588], [8.756, 3.938, 8.16], [3.432, 5.638, 8.608], [9.342, 2.672, 8.991], [2.96, 1.293, 11.354], [3.629, 5.791, 12.243], [6.972, 3.13, 10.863], [4.435, 8.792, 10.89], [6.085, 5.52, 10.032], [1.091, 6.538, 12.988], [1.595, 6.286, 10.391], [0.407, 1.832, 6.859], [3.043, 1.366, 8.577], [9.001, 9.326, 8.708], [4.945, 4.82, 6.478], [0.233, 7.231, 5.809], [8.793, 7.171, 14.077], [9.237, 6.753, 6.248], [3.454, 7.994, 9.913], [8.638, 3.799, 6.533], [2.546, 6.866, 9.233], [3.883, 5.871, 7.053], [1.753, 7.31, 6.335], [1.938, 5.779, 11.911], [6.888, 0.813, 13.704], [4.666, 10.226, 9.988], [9.83, 2.774, 6.032], [2.514, 5.866, 6.158], [5.71, 3.415, 8.506], [3.976, 3.412, 13.663], [3.821, 3.927, 15.22], [7.04, 8.724, 6.332], [7.282, 1.891, 14.916], [1.439, 8.644, 15.229], [8.46, 1.379, 8.513], [5.834, 3.923, 10.068], [8.738, 3.614, 12.927], [4.424, 7.41, 7.078], [7.411, 6.391, 13.918], [5.634, 8.903, 5.527], [6.748, 6.686, 10.95], [3.605, 4.11, 12.21], [9.16, 6.843, 7.871], [8.917, 5.226, 5.82], [3.57, 0.873, 9.989], [8.051, 7.272, 10.184], [3.354, 1.25, 7.009], [6.888, 8.104, 7.853], [1.989, 4.113, 11.927], [7.098, 3.296, 6.236], [4.581, 2.198, 6.497], [8.854, 0.055, 7.663], [5.095, 3.747, 16.251], [4.11, 8.677, 15.07], [1.863, 7.658, 7.955], [7.114, 6.015, 12.356], [5.794, 7.985, 11.078], [8.258, 2.638, 11.765], [8.114, 7.74, 5.585], [9.114, 1.629, 22.458], [6.85, 1.504, 16.881], [7.885, 5.199, 18.774], [6.305, 1.627, 22.508], [9.115, 5.132, 22.456], [7.935, 8.613, 18.963], [1.375, 3.378, 20.696], [3.87, 8.628, 22.459], [5.168, 6.701, 16.528], [0.049, 4.911, 15.447], [1.31, 8.64, 17.404], [10.409, 10.376, 22.085], [2.683, 3.252, 16.249], [4.015, 3.382, 18.327], [3.865, 1.634, 22.454], [5.213, 5.117, 18.488], [7.742, 1.629, 20.985], [5.327, 0.178, 16.491], [3.906, 6.877, 20.499], [10.404, 8.569, 18.8], [9.121, 8.63, 22.459], [5.408, 1.814, 18.363], [2.766, 8.759, 18.876], [3.862, 5.132, 22.46], [6.304, 5.127, 22.509], [3.9, 3.385, 20.499], [6.656, 5.277, 16.952], [5.159, 6.878, 22.085], [6.302, 8.842, 16.048], [2.494, 5.129, 20.983], [9.198, 3.545, 18.446], [9.091, 6.989, 18.336], [4.133, 6.959, 18.326], [6.625, 3.379, 20.696], [10.412, 6.878, 22.08], [10.354, 5.283, 18.56], [5.415, 1.103, 13.117], [8.266, 1.614, 18.726], [0.425, 3.036, 17.602], [9.151, 3.377, 20.502], [1.198, 5.184, 17.114], [1.169, 1.649, 16.374], [7.742, 5.129, 20.985], [4.159, 0.002, 18.256], [9.154, 10.377, 20.501], [1.056, 5.129, 22.506], [7.636, 7.093, 16.886], [9.114, 10.186, 18.441], [1.055, 1.627, 22.512], [6.311, 8.63, 22.51], [6.628, 10.377, 20.693], [5.154, 3.379, 22.083], [7.338, 5.1, 14.926], [2.706, 10.243, 16.716], [6.63, 6.88, 20.698], [5.162, 10.377, 22.083], [1.378, 10.379, 20.697], [3.905, 10.375, 20.502], [0.018, 7.092, 16.783], [9.155, 6.88, 20.499], [3.285, 5.452, 15.028], [2.497, 8.63, 20.985], [2.491, 1.629, 20.986], [2.846, 1.649, 18.748], [2.623, 4.85, 18.74], [1.381, 6.88, 20.691], [2.471, 6.879, 17.199], [10.405, 3.377, 22.085], [2.65, 0.423, 14.295], [7.747, 8.629, 20.986], [1.062, 8.627, 22.508], [5.186, 8.699, 18.059], [8.974, 3.492, 14.828], [6.936, 9.847, 14.405], [7.907, 1.18, 12.444], [0.097, 6.863, 14.637], [10.359, 2.027, 15.112], [3.785, 0.466, 12.859], [7.781, 10.201, 16.919], [4.394, 6.861, 14.802], [6.125, 7.344, 14.316], [7.901, 3.45, 16.889]]}, "structure_after_r2SCAN": {"cell_angstrom": [10.5, 10.5, 28.0], "elements": "Si O Si O O O O O O Si O O Si O O O Si O O O Si O O O Si O O O O O Si O Si Si Si Si Si Si O O O O O Si Si O O O Si O O Si O Si Si O O Si O Si O O O O Si O O O O O Si O O Hf O O O O O O O O Hf Hf O Hf O O Hf O O O O O O O O O Hf Hf Hf Hf Hf Hf Hf O Hf O O O O O Hf Hf Hf Hf O O O Hf O O O Hf O O O Hf O O O O O Hf Hf O O O O Hf O Hf O O Sc O O Sc O Ga O Ga O O", "tags": "0010100110000100011111110000010100001110001101101101011001100100011011102112212211121121212121122212121112211112112122112222112222121221121212211111111111", "positions_angstrom": [[4.132, 8.754, 6.19], [2.688, 8.373, 5.488], [2.554, 9.903, 15.023], [7.721, 10.191, 6.551], [-0.001, 0.441, 17.171], [3.812, 10.216, 6.797], [1.936, 1.716, 6.308], [4.434, 3.718, 10.907], [3.772, 9.317, 12.227], [5.612, 3.394, 6.901], [0.353, 2.418, 8.398], [10.269, 0.332, 6.904], [8.254, 7.881, 8.725], [9.411, 2.721, 10.581], [8.756, 3.938, 8.16], [3.432, 5.638, 8.608], [9.342, 2.672, 8.991], [2.936, 1.396, 11.295], [3.536, 5.945, 12.144], [6.957, 3.258, 10.819], [4.416, 8.848, 10.85], [6.039, 5.607, 9.922], [1.005, 6.724, 12.913], [1.516, 6.325, 10.332], [0.407, 1.832, 6.859], [3.043, 1.366, 8.577], [9.001, 9.326, 8.708], [4.945, 4.82, 6.478], [0.233, 7.231, 5.809], [8.595, 7.455, 13.87], [9.237, 6.753, 6.248], [3.425, 8.012, 9.923], [8.638, 3.799, 6.533], [2.546, 6.866, 9.233], [3.883, 5.871, 7.053], [1.753, 7.31, 6.335], [1.839, 5.897, 11.873], [6.802, 1.06, 13.611], [4.656, 10.263, 9.95], [9.83, 2.774, 6.032], [2.514, 5.866, 6.158], [5.71, 3.415, 8.506], [3.924, 3.631, 13.62], [3.674, 4.225, 15.12], [7.04, 8.724, 6.332], [7.111, 2.177, 14.804], [1.213, 8.997, 15.056], [8.46, 1.379, 8.513], [5.795, 4.011, 10.032], [8.672, 3.861, 12.826], [4.424, 7.41, 7.078], [7.211, 6.666, 13.804], [5.634, 8.903, 5.527], [6.688, 6.752, 10.868], [3.54, 4.268, 12.15], [9.16, 6.843, 7.871], [8.917, 5.226, 5.82], [3.57, 0.909, 9.976], [8.059, 7.27, 10.184], [3.354, 1.25, 7.009], [6.888, 8.104, 7.853], [1.912, 4.235, 11.94], [7.098, 3.296, 6.236], [4.581, 2.198, 6.497], [8.854, 0.055, 7.663], [4.939, 4.053, 16.16], [3.895, 8.983, 15.0], [1.863, 7.658, 7.955], [6.908, 6.104, 12.308], [5.807, 8.094, 10.966], [8.241, 2.803, 11.722], [8.114, 7.74, 5.585], [8.847, 2.007, 22.289], [6.59, 1.879, 16.756], [7.64, 5.568, 18.612], [6.038, 2.005, 22.339], [8.848, 5.51, 22.286], [7.682, 8.984, 18.795], [1.108, 3.756, 20.527], [3.603, 9.006, 22.29], [4.95, 7.042, 16.405], [-0.137, 5.259, 15.3], [1.051, 9.006, 17.234], [10.142, 10.754, 21.915], [2.521, 3.587, 16.147], [3.782, 3.745, 18.184], [3.598, 2.012, 22.285], [4.97, 5.474, 18.357], [7.476, 2.007, 20.816], [5.079, 0.548, 16.35], [3.639, 7.255, 20.33], [10.148, 8.93, 18.63], [8.854, 9.008, 22.289], [5.141, 2.167, 18.26], [2.497, 9.119, 18.703], [3.595, 5.51, 22.29], [6.037, 5.505, 22.34], [3.633, 3.763, 20.33], [6.439, 5.625, 16.826], [4.892, 7.256, 21.916], [6.077, 9.164, 15.953], [2.227, 5.507, 20.814], [8.97, 3.914, 18.296], [8.852, 7.366, 18.168], [3.869, 7.301, 18.166], [6.358, 3.757, 20.526], [10.145, 7.256, 21.911], [10.102, 5.666, 18.4], [5.376, 1.328, 12.918], [8.009, 1.989, 18.574], [0.213, 3.422, 17.491], [8.884, 3.755, 20.332], [0.96, 5.559, 16.977], [0.998, 2.003, 16.33], [7.475, 5.507, 20.815], [3.912, 0.362, 18.099], [8.887, 10.755, 20.332], [0.789, 5.507, 22.337], [7.401, 7.467, 16.722], [8.858, 10.56, 18.285], [0.788, 2.005, 22.343], [6.044, 9.008, 22.341], [6.362, 10.755, 20.524], [4.888, 3.757, 21.913], [7.168, 5.412, 14.848], [2.452, 10.614, 16.546], [6.363, 7.258, 20.529], [4.895, 10.755, 21.914], [1.111, 10.757, 20.527], [3.638, 10.753, 20.333], [-0.227, 7.457, 16.604], [8.888, 7.258, 20.329], [3.149, 5.74, 14.89], [2.23, 9.008, 20.816], [2.224, 2.007, 20.816], [2.56, 2.013, 18.56], [2.391, 5.251, 18.587], [1.114, 7.258, 20.522], [2.232, 7.24, 17.006], [10.138, 3.755, 21.916], [2.55, 0.701, 14.096], [7.48, 9.007, 20.817], [0.795, 9.005, 22.339], [4.925, 9.057, 17.927], [8.829, 3.808, 14.729], [6.786, 10.105, 14.321], [7.91, 1.367, 12.434], [-0.1, 7.204, 14.462], [10.219, 2.356, 15.031], [3.782, 0.584, 12.774], [7.513, 10.579, 16.797], [4.204, 7.183, 14.664], [5.927, 7.632, 14.169], [7.691, 3.796, 16.75]]}, "run_times": ["melt and quench of 2 cells with the learned potential PET-MAD, 64 runs (154 atoms): 1,962 to 5,348 s each on 4 vCPUs (AMD EPYC, Intel Xeon).", "r²SCAN relaxation, 128 runs (154 atoms): 89 to 797 s each on 16 vCPUs (AMD EPYC, Intel Xeon).", "HSE06 single point, 4 runs (154 atoms): 390 to 873 s each on 16 vCPUs (AMD EPYC, Intel Xeon)."]}